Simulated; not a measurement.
{"material": "amorphous Al₀.₆Be₀.₄O₁.₃ on 4H-SiC", "family": "amorphous insulators on GaN and silicon carbide", "design": {"channel": "4H-SiC", "host": "Al", "guest": "Be", "share": 0.4, "nitrogen": 0}, "what": "one periodic stack of amorphous Al₀.₆Be₀.₄O₁.₃ and 4H-SiC(0001), with two interfaces", "formula": "Al32Be21C120H24O81Si120", "method": "Quenched from the melt with the learned potential PET-MAD, and partly relaxed in r²SCAN with the channel's inner planes held. The barriers use this stack's line-up, HSE06 edges for the channel, and dielectric-dependent PBE0 edges for the vibrating glass. The channel is two mirrored halves, whose backs are capped with hydrogen and face each other across a gap.", "check_against_measurements": {"summary": "Barriers for holes were compared with 18 photoemission values from three groups, mostly of simple oxides on GaN. A change of insulator within one group's values was 0.63 eV off, against 1.03 eV for predicting no change, but among the metal oxides alone it was hardly better than predicting no change. Barriers for electrons failed the same check (1.6 eV off, no better than no change), and oxynitrides, the interface's own dipole and the other properties are unchecked.", "properties": {"barrier for holes": {"bar": "missed, with an error in a change of 0.63 eV, where 0.5 was allowed and predicting no change gives 1.03", "least_change_taken_as_resolved": "0.65 eV"}}, "failed": {"barrier for electrons": "an error in a change of 1.63 eV, against a bar of 0.50 and 1.60 for predicting no change"}}, "known_limit": "Against 12 measured cases on GaN and SiC, ten of this method's conduction edges were within about 0.8 eV, as often high as low. MgO's was about 3 eV too low, and that of an oxide of Al and Ti 1.5 eV too high. So a change in the barrier for electrons between insulators was no better than predicting none.", "caveats": ["By our own rule, a cell is partly crystallised if its cations' strongest Bragg peak is over half a perfect crystal's. Glassy ones have 0.15 to 0.4 of it, and some lie between.", "The hybrid's gaps of these glasses can miss those of real films by about 2 eV either way. Silica's is 9.9 eV against a measured 8.9 (Afanas'ev and Stesmans, 2000), and MgO's barriers on GaN are 2.3 eV for holes and 0.1 for electrons, against a measured 1.2 and 2.8 (Supardan and colleagues, 2019)."], "against_photoemission": "This very pair wasn't compared. In the check's Al₂O₃ on 4H-SiC, the insulator's conduction edge over the channel's valence edge is 0.82 eV below one group's measured value, and the barrier for holes is 0.71 eV above one group's measured value. This design may miss by another amount.", "quench_ps": 14.1, "partly_crystallised": false, "strongest_bragg_peak_of_the_cations": 0.221, "barriers_ev": {"electrons": 1.266, "holes": 3.252}, "r2scan_gap_at_one_k_point_ev": 2.778, "largest_force_left_ev_angstrom": 0.041, "structure_from_learned_potential": {"lattice_angstrom": [[9.228, 5.328, 0.0], [-9.228, 5.328, 0.0], [0.0, 0.0, 44.129]], "sites_fractional": [["Si", 0.0013, 0.5083, 0.6208], ["Si", 0.172, 0.8405, 0.6223], ["Si", 0.0017, 0.0081, 0.6231], ["Si", 0.1649, 0.3374, 0.6168], ["Si", 0.3285, 0.6657, 0.6217], ["Si", 0.3346, 0.1708, 0.6215], ["Si", 0.4969, 0.5066, 0.6229], ["Si", 0.6663, 0.8337, 0.623], ["Si", 0.5124, 0.0094, 0.6228], ["Si", 0.6707, 0.3391, 0.6185], ["Si", 0.8291, 0.6642, 0.6225], ["Si", 0.8378, 0.1729, 0.6195], ["C", 0.1677, 0.673, 0.607], ["C", 0.3397, 0.005, 0.6082], ["C", 0.1677, 0.1693, 0.6062], ["C", 0.3337, 0.5046, 0.606], ["C", 0.499, 0.8352, 0.6089], ["C", 0.5006, 0.3397, 0.6082], ["C", 0.6653, 0.6682, 0.6076], ["C", 0.8333, 0.002, 0.6077], ["C", 0.6702, 0.1709, 0.6057], ["C", 0.8361, 0.505, 0.6055], ["C", 0.001, 0.8375, 0.6098], ["C", 0.9997, 0.3405, 0.6053], ["Si", 0.1668, 0.6679, 0.564], ["Si", 0.3346, 0.0005, 0.5646], ["Si", 0.1666, 0.1663, 0.5638], ["Si", 0.3342, 0.5014, 0.5636], ["Si", 0.4996, 0.8337, 0.5649], ["Si", 0.4997, 0.3349, 0.5645], ["Si", 0.6662, 0.6666, 0.5646], ["Si", 0.8332, 0.9997, 0.5645], ["Si", 0.6669, 0.1666, 0.5635], ["Si", 0.8341, 0.5011, 0.5635], ["Si", 1.0, 0.8341, 0.5652], ["Si", 0.9993, 0.3347, 0.5631], ["C", 0.1667, 0.5, 0.5498], ["C", 0.3333, 0.8333, 0.5498], ["C", 0.1667, 1.0, 0.5498], ["C", 0.3333, 0.3333, 0.5498], ["C", 0.5, 0.6667, 0.5498], ["C", 0.5, 0.1667, 0.5498], ["C", 0.6667, 0.5, 0.5498], ["C", 0.8333, 0.8333, 0.5498], ["C", 0.6667, 1.0, 0.5498], ["C", 0.8333, 0.3333, 0.5498], ["C", 0.0, 0.6667, 0.5498], ["C", 0.0, 0.1667, 0.5498], ["Si", 0.1667, 0.5, 0.5069], ["Si", 0.3333, 0.8333, 0.5069], ["Si", 0.1667, 1.0, 0.5069], ["Si", 0.3333, 0.3333, 0.5069], ["Si", 0.5, 0.6667, 0.5069], ["Si", 0.5, 0.1667, 0.5069], ["Si", 0.6667, 0.5, 0.5069], ["Si", 0.8333, 0.8333, 0.5069], ["Si", 0.6667, 1.0, 0.5069], ["Si", 0.8333, 0.3333, 0.5069], ["Si", 0.0, 0.6667, 0.5069], ["Si", 0.0, 0.1667, 0.5069], ["C", 0.1667, 0.6667, 0.4926], ["C", 0.3333, 0.0, 0.4926], ["C", 0.1667, 0.1667, 0.4926], ["C", 0.3333, 0.5, 0.4926], ["C", 0.5, 0.8333, 0.4926], ["C", 0.5, 0.3333, 0.4926], ["C", 0.6667, 0.6667, 0.4926], ["C", 0.8333, 0.0, 0.4926], ["C", 0.6667, 0.1667, 0.4926], ["C", 0.8333, 0.5, 0.4926], ["C", 0.0, 0.8333, 0.4926], ["C", 0.0, 0.3333, 0.4926], ["Si", 0.1667, 0.6667, 0.4498], ["Si", 0.3333, 0.0, 0.4498], ["Si", 0.1667, 0.1667, 0.4498], ["Si", 0.3333, 0.5, 0.4498], ["Si", 0.5, 0.8333, 0.4498], ["Si", 0.5, 0.3333, 0.4498], ["Si", 0.6667, 0.6667, 0.4498], ["Si", 0.8333, 0.0, 0.4498], ["Si", 0.6667, 0.1667, 0.4498], ["Si", 0.8333, 0.5, 0.4498], ["Si", 0.0, 0.8333, 0.4498], ["Si", 0.0, 0.3333, 0.4498], ["C", 1.0, 0.5, 0.4357], ["C", 0.1667, 0.8333, 0.4357], ["C", 0.0, 0.0, 0.4357], ["C", 0.1667, 0.3333, 0.4357], ["C", 0.3333, 0.6667, 0.4357], ["C", 0.3333, 0.1667, 0.4357], ["C", 0.5, 0.5, 0.4357], ["C", 0.6667, 0.8333, 0.4357], ["C", 0.5, 1.0, 0.4357], ["C", 0.6667, 0.3333, 0.4357], ["C", 0.8333, 0.6667, 0.4357], ["C", 0.8333, 0.1667, 0.4357], ["Si", 1.0, 0.5, 0.3928], ["Si", 0.1667, 0.8333, 0.3928], ["Si", 0.0, 0.0, 0.3928], ["Si", 0.1667, 0.3333, 0.3928], ["Si", 0.3333, 0.6667, 0.3928], ["Si", 0.3333, 0.1667, 0.3928], ["Si", 0.5, 0.5, 0.3928], ["Si", 0.6667, 0.8333, 0.3928], ["Si", 0.5, 1.0, 0.3928], ["Si", 0.6667, 0.3333, 0.3928], ["Si", 0.8333, 0.6667, 0.3928], ["Si", 0.8333, 0.1667, 0.3928], ["C", 0.1667, 0.6667, 0.3785], ["C", 0.3333, 0.0, 0.3785], ["C", 0.1667, 0.1667, 0.3785], ["C", 0.3333, 0.5, 0.3785], ["C", 0.5, 0.8333, 0.3785], ["C", 0.5, 0.3333, 0.3785], ["C", 0.6667, 0.6667, 0.3785], ["C", 0.8333, 0.0, 0.3785], ["C", 0.6667, 0.1667, 0.3785], ["C", 0.8333, 0.5, 0.3785], ["C", 0.0, 0.8333, 0.3785], ["C", 0.0, 0.3333, 0.3785], ["H", 0.1667, 0.6667, 0.3542], ["H", 0.3333, 0.0, 0.3542], ["H", 0.1667, 0.1667, 0.3542], ["H", 0.3333, 0.5, 0.3542], ["H", 0.5, 0.8333, 0.3542], ["H", 0.5, 0.3333, 0.3542], ["H", 0.6667, 0.6667, 0.3542], ["H", 0.8333, 0.0, 0.3542], ["H", 0.6667, 0.1667, 0.3542], ["H", 0.8333, 0.5, 0.3542], ["H", 0.0, 0.8333, 0.3542], ["H", 0.0, 0.3333, 0.3542], ["Si", 0.0027, 0.5, 0.0003], ["Si", 0.1702, 0.8334, 0.9999], ["Si", 0.0016, 0.0035, 0.0011], ["Si", 0.172, 0.3325, 0.9995], ["Si", 0.3335, 0.6699, 0.9992], ["Si", 0.3306, 0.1606, 0.9995], ["Si", 0.504, 0.5051, 0.9992], ["Si", 0.6687, 0.8363, 0.0013], ["Si", 0.5068, 0.0053, 0.0009], ["Si", 0.671, 0.3368, 0.9995], ["Si", 0.8379, 0.6697, 0.9994], ["Si", 0.8354, 0.17, 0.0016], ["C", 0.1675, 0.6669, 0.0144], ["C", 0.3372, 0.0004, 0.0142], ["C", 0.1708, 0.1682, 0.0148], ["C", 0.3357, 0.5028, 0.0132], ["C", 0.5008, 0.8353, 0.0142], ["C", 0.4996, 0.3334, 0.012], ["C", 0.6692, 0.6688, 0.0139], ["C", 0.8338, 0.0022, 0.0149], ["C", 0.6696, 0.1706, 0.0152], ["C", 0.8358, 0.5019, 0.0143], ["C", 0.0041, 0.8362, 0.0139], ["C", 0.005, 0.3333, 0.014], ["Si", 0.1666, 0.6666, 0.057], ["Si", 0.3339, 0.0001, 0.0572], ["Si", 0.1677, 0.1672, 0.0573], ["Si", 0.3335, 0.5004, 0.0566], ["Si", 0.4997, 0.8335, 0.0572], ["Si", 0.4997, 0.3333, 0.0563], ["Si", 0.667, 0.6668, 0.0569], ["Si", 0.8333, 0.0003, 0.0575], ["Si", 0.667, 0.1674, 0.0575], ["Si", 0.8337, 0.5004, 0.0569], ["Si", 0.0007, 0.8334, 0.0568], ["Si", 0.0011, 0.3333, 0.0571], ["C", 0.1667, 0.5, 0.0712], ["C", 0.3333, 0.8333, 0.0712], ["C", 0.1667, 1.0, 0.0712], ["C", 0.3333, 0.3333, 0.0712], ["C", 0.5, 0.6667, 0.0712], ["C", 0.5, 0.1667, 0.0712], ["C", 0.6667, 0.5, 0.0712], ["C", 0.8333, 0.8333, 0.0712], ["C", 0.6667, 1.0, 0.0712], ["C", 0.8333, 0.3333, 0.0712], ["C", 0.0, 0.6667, 0.0712], ["C", 0.0, 0.1667, 0.0712], ["Si", 0.1667, 0.5, 0.1141], ["Si", 0.3333, 0.8333, 0.1141], ["Si", 0.1667, 1.0, 0.1141], ["Si", 0.3333, 0.3333, 0.1141], ["Si", 0.5, 0.6667, 0.1141], ["Si", 0.5, 0.1667, 0.1141], ["Si", 0.6667, 0.5, 0.1141], ["Si", 0.8333, 0.8333, 0.1141], ["Si", 0.6667, 1.0, 0.1141], ["Si", 0.8333, 0.3333, 0.1141], ["Si", 0.0, 0.6667, 0.1141], ["Si", 0.0, 0.1667, 0.1141], ["C", 0.1667, 0.6667, 0.1284], ["C", 0.3333, 0.0, 0.1284], ["C", 0.1667, 0.1667, 0.1284], ["C", 0.3333, 0.5, 0.1284], ["C", 0.5, 0.8333, 0.1284], ["C", 0.5, 0.3333, 0.1284], ["C", 0.6667, 0.6667, 0.1284], ["C", 0.8333, 0.0, 0.1284], ["C", 0.6667, 0.1667, 0.1284], ["C", 0.8333, 0.5, 0.1284], ["C", 0.0, 0.8333, 0.1284], ["C", 0.0, 0.3333, 0.1284], ["Si", 0.1667, 0.6667, 0.1712], ["Si", 0.3333, 0.0, 0.1712], ["Si", 0.1667, 0.1667, 0.1712], ["Si", 0.3333, 0.5, 0.1712], ["Si", 0.5, 0.8333, 0.1712], ["Si", 0.5, 0.3333, 0.1712], ["Si", 0.6667, 0.6667, 0.1712], ["Si", 0.8333, 0.0, 0.1712], ["Si", 0.6667, 0.1667, 0.1712], ["Si", 0.8333, 0.5, 0.1712], ["Si", 0.0, 0.8333, 0.1712], ["Si", 0.0, 0.3333, 0.1712], ["C", 1.0, 0.5, 0.1853], ["C", 0.1667, 0.8333, 0.1853], ["C", 0.0, 0.0, 0.1853], ["C", 0.1667, 0.3333, 0.1853], ["C", 0.3333, 0.6667, 0.1853], ["C", 0.3333, 0.1667, 0.1853], ["C", 0.5, 0.5, 0.1853], ["C", 0.6667, 0.8333, 0.1853], ["C", 0.5, 1.0, 0.1853], ["C", 0.6667, 0.3333, 0.1853], ["C", 0.8333, 0.6667, 0.1853], ["C", 0.8333, 0.1667, 0.1853], ["Si", 1.0, 0.5, 0.2282], ["Si", 0.1667, 0.8333, 0.2282], ["Si", 0.0, 0.0, 0.2282], ["Si", 0.1667, 0.3333, 0.2282], ["Si", 0.3333, 0.6667, 0.2282], ["Si", 0.3333, 0.1667, 0.2282], ["Si", 0.5, 0.5, 0.2282], ["Si", 0.6667, 0.8333, 0.2282], ["Si", 0.5, 1.0, 0.2282], ["Si", 0.6667, 0.3333, 0.2282], ["Si", 0.8333, 0.6667, 0.2282], ["Si", 0.8333, 0.1667, 0.2282], ["C", 0.1667, 0.6667, 0.2425], ["C", 0.3333, 0.0, 0.2425], ["C", 0.1667, 0.1667, 0.2425], ["C", 0.3333, 0.5, 0.2425], ["C", 0.5, 0.8333, 0.2425], ["C", 0.5, 0.3333, 0.2425], ["C", 0.6667, 0.6667, 0.2425], ["C", 0.8333, 0.0, 0.2425], ["C", 0.6667, 0.1667, 0.2425], ["C", 0.8333, 0.5, 0.2425], ["C", 0.0, 0.8333, 0.2425], ["C", 0.0, 0.3333, 0.2425], ["H", 0.1667, 0.6667, 0.2668], ["H", 0.3333, 0.0, 0.2668], ["H", 0.1667, 0.1667, 0.2668], ["H", 0.3333, 0.5, 0.2668], ["H", 0.5, 0.8333, 0.2668], ["H", 0.5, 0.3333, 0.2668], ["H", 0.6667, 0.6667, 0.2668], ["H", 0.8333, 0.0, 0.2668], ["H", 0.6667, 0.1667, 0.2668], ["H", 0.8333, 0.5, 0.2668], ["H", 0.0, 0.8333, 0.2668], ["H", 0.0, 0.3333, 0.2668], ["Be", 0.4897, 0.7149, 0.8346], ["O", 0.2219, 0.0687, 0.7187], ["O", 0.8239, 0.1777, 0.9639], ["O", 0.2075, 0.4216, 0.8638], ["Al", 0.8785, 0.05, 0.7477], ["Al", 0.2945, 0.5743, 0.8863], ["Al", 0.3675, 0.2056, 0.8867], ["O", 0.2952, 0.6388, 0.6591], ["O", 0.8579, 0.9898, 0.8632], ["Al", 0.8311, 0.4926, 0.6782], ["O", 0.104, 0.249, 0.8219], ["O", 0.7262, 0.9009, 0.765], ["O", 0.9021, 0.1379, 0.7119], ["O", 0.2929, 0.2017, 0.8069], ["O", 0.4143, 0.5705, 0.9135], ["Be", 0.4218, 0.297, 0.7772], ["O", 0.5457, 0.4218, 0.7996], ["Al", 0.7865, 0.1016, 0.8716], ["Al", 0.0107, 0.5071, 0.7818], ["Al", 0.0626, 0.3729, 0.838], ["O", 0.7193, 0.5186, 0.9079], ["O", 0.5956, 0.0336, 0.8654], ["O", 0.9547, 0.9372, 0.8072], ["O", 0.4406, 0.1657, 0.7677], ["O", 0.1639, 0.5955, 0.9081], ["O", 0.0455, 0.6885, 0.7778], ["O", 0.7894, 0.6672, 0.7817], ["O", 0.0053, 0.0241, 0.9653], ["O", 0.694, 0.3385, 0.6551], ["Al", 0.3997, 0.0486, 0.9391], ["O", 0.8123, 0.0784, 0.9108], ["O", 0.1509, 0.3411, 0.6536], ["O", 0.6572, 0.8208, 0.6593], ["O", 0.2468, 0.031, 0.8756], ["Be", 0.8724, 0.6358, 0.8537], ["O", 0.3412, 0.8651, 0.7601], ["O", 0.2887, 0.5875, 0.7607], ["O", 0.283, 0.2641, 0.9148], ["O", 0.9999, 0.484, 0.9637], ["Be", 0.8502, 0.8758, 0.8398], ["Al", 0.2707, 0.0184, 0.6831], ["O", 0.1331, 0.517, 0.8102], ["O", 0.4077, 0.7296, 0.8649], ["O", 0.5339, 0.6167, 0.7647], ["O", 0.3491, 0.353, 0.7534], ["Al", 0.3426, 0.7118, 0.7294], ["O", 0.1723, 0.2999, 0.7031], ["O", 0.0073, 0.7268, 0.9092], ["O", 0.8502, 0.3703, 0.916], ["O", 0.5558, 0.8686, 0.9178], ["Be", 0.1704, 0.675, 0.6732], ["O", 0.4686, 0.5162, 0.6601], ["Be", 0.1904, 0.8203, 0.7734], ["O", 0.9923, 0.4583, 0.7432], ["Al", 0.8777, 0.2843, 0.7278], ["O", 0.1901, 0.3214, 0.9616], ["O", 0.5241, 0.0224, 0.9625], ["O", 0.8374, 0.6726, 0.9633], ["O", 0.7514, 0.7876, 0.9133], ["O", 0.614, 0.2572, 0.8402], ["Al", 0.971, 0.8197, 0.7787], ["O", 0.8261, 0.1813, 0.761], ["Be", 0.3011, 0.5968, 0.7961], ["Be", 0.8618, 0.9587, 0.9002], ["O", 0.3301, 0.6758, 0.9621], ["Be", 0.8837, 0.3405, 0.9489], ["Al", 0.3424, 0.0296, 0.7417], ["Al", 0.1365, 0.1259, 0.9386], ["O", 0.4287, 0.3404, 0.8579], ["Al", 0.1001, 0.1123, 0.799], ["O", 0.5054, 0.8325, 0.7076], ["O", 0.7389, 0.5227, 0.8354], ["O", 0.1914, 0.8435, 0.6608], ["Al", 0.565, 0.7087, 0.6901], ["Be", 0.3386, 0.0826, 0.7978], ["O", 0.6643, 0.7877, 0.8283], ["Be", 0.7715, 0.2081, 0.7902], ["Be", 0.7188, 0.2143, 0.6706], ["O", 0.6716, 0.0702, 0.8085], ["O", 0.8847, 0.2763, 0.8533], ["O", 0.5022, 0.2011, 0.9128], ["Be", 0.4977, 0.5365, 0.7939], ["O", 0.1915, 0.8361, 0.9631], ["O", 0.9157, 0.848, 0.7413], ["O", 0.4494, 0.7832, 0.8045], ["Al", 0.8017, 0.383, 0.84], ["Al", 0.0721, 0.8971, 0.8849], ["O", 0.906, 0.615, 0.7105], ["O", 0.178, 0.9562, 0.7774], ["Al", 0.5779, 0.7239, 0.9305], ["Al", 0.691, 0.0118, 0.942], ["Al", 0.2941, 0.4582, 0.6792], ["O", 0.0269, 1.0, 0.9094], ["O", 0.4015, 0.0022, 0.8163], ["Al", 0.2946, 0.348, 0.8349], ["O", 0.8463, 0.3756, 0.8003], ["Al", 0.649, 0.8968, 0.8004], ["Al", 0.2033, 0.215, 0.7332], ["O", 0.0071, 0.5348, 0.6588], ["O", 0.0103, 0.0363, 0.6599], ["Be", 0.7099, 0.5417, 0.8022], ["O", 0.3876, 0.5315, 0.8173], ["Be", 0.5593, 0.0908, 0.8332], ["O", 0.0617, 0.1378, 0.7609], ["O", 0.6803, 0.3342, 0.9628], ["Al", 0.6748, 0.3556, 0.9236], ["O", 0.6661, 0.8505, 0.964], ["O", 0.328, 0.1605, 0.6582], ["O", 0.9434, 0.5385, 0.8612], ["Al", 0.0099, 0.1864, 0.6775], ["Al", 0.9773, 0.5458, 0.9003], ["Be", 0.8577, 0.7299, 0.7138], ["O", 0.9336, 0.7967, 0.857], ["Al", 0.3485, 0.4205, 0.9381], ["Al", 0.711, 0.7315, 0.7529], ["O", 0.7835, 0.3163, 0.7003], ["Al", 0.2338, 0.7333, 0.9379], ["O", 0.3097, 0.1289, 0.9613], ["O", 0.8506, 0.1895, 0.6569], ["Be", 0.0296, 0.5961, 0.7235], ["Be", 0.5634, 0.3709, 0.8362], ["Be", 0.3874, 0.5175, 0.7466], ["O", 0.6962, 0.6973, 0.7128], ["Be", 0.497, 0.9529, 0.6905], ["Al", 0.4667, 0.8908, 0.887], ["O", 0.392, 0.5722, 0.7109], ["O", 0.5577, 0.0404, 0.6599], ["O", 0.5039, 0.5174, 0.9614], ["O", 0.81, 0.63, 0.6584], ["O", 0.4031, 0.006, 0.7058], ["O", 0.1831, 0.6794, 0.7094], ["Al", 0.832, 0.6869, 0.9246], ["O", 0.3369, 0.8942, 0.914], ["Be", 0.4113, 0.8977, 0.7947]]}, "structure_after_r2scan": {"lattice_angstrom": [[9.228, 5.328, 0.0], [-9.228, 5.328, 0.0], [0.0, 0.0, 44.129]], "sites_fractional": [["Si", 0.9992, 0.5041, 0.6205], ["Si", 0.1693, 0.8362, 0.6221], ["Si", 0.9994, 0.004, 0.6227], ["Si", 0.163, 0.3334, 0.6169], ["Si", 0.3263, 0.6619, 0.6216], ["Si", 0.3321, 0.1662, 0.6215], ["Si", 0.4946, 0.5025, 0.6227], ["Si", 0.6638, 0.8297, 0.6231], ["Si", 0.5092, 0.005, 0.6228], ["Si", 0.6684, 0.3353, 0.6186], ["Si", 0.8275, 0.661, 0.6225], ["Si", 0.8356, 0.169, 0.6193], ["C", 0.1658, 0.6695, 0.6069], ["C", 0.3374, 0.0012, 0.608], ["C", 0.1662, 0.1662, 0.6061], ["C", 0.3316, 0.5009, 0.6059], ["C", 0.4971, 0.8319, 0.6089], ["C", 0.4985, 0.3358, 0.6083], ["C", 0.6639, 0.6651, 0.6077], ["C", 0.8309, 0.9983, 0.6075], ["C", 0.6679, 0.1675, 0.6058], ["C", 0.8338, 0.5016, 0.6055], ["C", 0.999, 0.834, 0.6097], ["C", 0.9981, 0.3369, 0.6052], ["Si", 0.1666, 0.6674, 0.564], ["Si", 0.3343, 0.9998, 0.5646], ["Si", 0.1665, 0.1658, 0.5638], ["Si", 0.3338, 0.5008, 0.5636], ["Si", 0.4991, 0.833, 0.565], ["Si", 0.4994, 0.3343, 0.5645], ["Si", 0.666, 0.666, 0.5647], ["Si", 0.8326, 0.999, 0.5645], ["Si", 0.6666, 0.1661, 0.5635], ["Si", 0.8338, 0.5006, 0.5635], ["Si", 0.9996, 0.8334, 0.5652], ["Si", 0.999, 0.3342, 0.5631], ["C", 0.1667, 0.5, 0.5498], ["C", 0.3333, 0.8333, 0.5498], ["C", 0.1667, 1.0, 0.5498], ["C", 0.3333, 0.3333, 0.5498], ["C", 0.5, 0.6667, 0.5498], ["C", 0.5, 0.1667, 0.5498], ["C", 0.6667, 0.5, 0.5498], ["C", 0.8333, 0.8333, 0.5498], ["C", 0.6667, 1.0, 0.5498], ["C", 0.8333, 0.3333, 0.5498], ["C", 0.0, 0.6667, 0.5498], ["C", 0.0, 0.1667, 0.5498], ["Si", 0.1667, 0.5, 0.5069], ["Si", 0.3333, 0.8333, 0.5069], ["Si", 0.1667, 1.0, 0.5069], ["Si", 0.3333, 0.3333, 0.5069], ["Si", 0.5, 0.6667, 0.5069], ["Si", 0.5, 0.1667, 0.5069], ["Si", 0.6667, 0.5, 0.5069], ["Si", 0.8333, 0.8333, 0.5069], ["Si", 0.6667, 1.0, 0.5069], ["Si", 0.8333, 0.3333, 0.5069], ["Si", 0.0, 0.6667, 0.5069], ["Si", 0.0, 0.1667, 0.5069], ["C", 0.1667, 0.6667, 0.4926], ["C", 0.3333, 0.0, 0.4926], ["C", 0.1667, 0.1667, 0.4926], ["C", 0.3333, 0.5, 0.4926], ["C", 0.5, 0.8333, 0.4926], ["C", 0.5, 0.3333, 0.4926], ["C", 0.6667, 0.6667, 0.4926], ["C", 0.8333, 0.0, 0.4926], ["C", 0.6667, 0.1667, 0.4926], ["C", 0.8333, 0.5, 0.4926], ["C", 0.0, 0.8333, 0.4926], ["C", 0.0, 0.3333, 0.4926], ["Si", 0.1667, 0.6667, 0.4498], ["Si", 0.3333, 0.0, 0.4498], ["Si", 0.1667, 0.1667, 0.4498], ["Si", 0.3333, 0.5, 0.4498], ["Si", 0.5, 0.8333, 0.4498], ["Si", 0.5, 0.3333, 0.4498], ["Si", 0.6667, 0.6667, 0.4498], ["Si", 0.8333, 0.0, 0.4498], ["Si", 0.6667, 0.1667, 0.4498], ["Si", 0.8333, 0.5, 0.4498], ["Si", 0.0, 0.8333, 0.4498], ["Si", 0.0, 0.3333, 0.4498], ["C", 1.0, 0.5, 0.4357], ["C", 0.1667, 0.8333, 0.4357], ["C", 0.0, 0.0, 0.4357], ["C", 0.1667, 0.3333, 0.4357], ["C", 0.3333, 0.6667, 0.4357], ["C", 0.3333, 0.1667, 0.4357], ["C", 0.5, 0.5, 0.4357], ["C", 0.6667, 0.8333, 0.4357], ["C", 0.5, 1.0, 0.4357], ["C", 0.6667, 0.3333, 0.4357], ["C", 0.8333, 0.6667, 0.4357], ["C", 0.8333, 0.1667, 0.4357], ["Si", 1.0, 0.5, 0.3928], ["Si", 0.1667, 0.8333, 0.3928], ["Si", 0.0, 0.0, 0.3928], ["Si", 0.1667, 0.3333, 0.3928], ["Si", 0.3333, 0.6667, 0.3928], ["Si", 0.3333, 0.1667, 0.3928], ["Si", 0.5, 0.5, 0.3928], ["Si", 0.6667, 0.8333, 0.3928], ["Si", 0.5, 1.0, 0.3928], ["Si", 0.6667, 0.3333, 0.3928], ["Si", 0.8333, 0.6667, 0.3928], ["Si", 0.8333, 0.1667, 0.3928], ["C", 0.1667, 0.6667, 0.3785], ["C", 0.3333, 0.0, 0.3785], ["C", 0.1667, 0.1667, 0.3785], ["C", 0.3333, 0.5, 0.3785], ["C", 0.5, 0.8333, 0.3785], ["C", 0.5, 0.3333, 0.3785], ["C", 0.6667, 0.6667, 0.3785], ["C", 0.8333, 0.0, 0.3785], ["C", 0.6667, 0.1667, 0.3785], ["C", 0.8333, 0.5, 0.3785], ["C", 0.0, 0.8333, 0.3785], ["C", 0.0, 0.3333, 0.3785], ["H", 0.1667, 0.6667, 0.3542], ["H", 0.3333, 0.0, 0.3542], ["H", 0.1667, 0.1667, 0.3542], ["H", 0.3333, 0.5, 0.3542], ["H", 0.5, 0.8333, 0.3542], ["H", 0.5, 0.3333, 0.3542], ["H", 0.6667, 0.6667, 0.3542], ["H", 0.8333, 0.0, 0.3542], ["H", 0.6667, 0.1667, 0.3542], ["H", 0.8333, 0.5, 0.3542], ["H", 0.0, 0.8333, 0.3542], ["H", 0.0, 0.3333, 0.3542], ["Si", 0.0, 0.4966, 0.9998], ["Si", 0.1699, 0.8318, 0.9995], ["Si", 0.9994, 0.0012, 0.0009], ["Si", 0.1708, 0.3298, 0.9995], ["Si", 0.3314, 0.6661, 0.9991], ["Si", 0.3281, 0.1575, 0.9993], ["Si", 0.5025, 0.5033, 0.9991], ["Si", 0.6671, 0.8332, 0.0014], ["Si", 0.5053, 0.0018, 0.0007], ["Si", 0.6675, 0.3332, 0.9993], ["Si", 0.836, 0.6663, 0.9992], ["Si", 0.8332, 0.1667, 0.0014], ["C", 0.1653, 0.6643, 0.014], ["C", 0.3363, 0.9983, 0.0141], ["C", 0.1687, 0.1653, 0.0148], ["C", 0.3344, 0.5004, 0.0133], ["C", 0.4992, 0.8322, 0.0141], ["C", 0.4973, 0.3312, 0.0118], ["C", 0.6683, 0.6664, 0.0139], ["C", 0.8321, 0.9996, 0.0149], ["C", 0.6678, 0.168, 0.015], ["C", 0.8338, 0.4988, 0.014], ["C", 0.0029, 0.8339, 0.0134], ["C", 0.0034, 0.331, 0.0137], ["Si", 0.166, 0.6661, 0.0568], ["Si", 0.3339, 0.9997, 0.057], ["Si", 0.1675, 0.1667, 0.0572], ["Si", 0.3333, 0.5, 0.0566], ["Si", 0.4993, 0.833, 0.057], ["Si", 0.499, 0.3328, 0.0562], ["Si", 0.6668, 0.6663, 0.0569], ["Si", 0.8329, 1.0, 0.0574], ["Si", 0.6667, 0.167, 0.0574], ["Si", 0.8335, 0.4998, 0.0567], ["Si", 0.0007, 0.8331, 0.0566], ["Si", 0.0009, 0.3328, 0.0569], ["C", 0.1667, 0.5, 0.0712], ["C", 0.3333, 0.8333, 0.0712], ["C", 0.1667, 1.0, 0.0712], ["C", 0.3333, 0.3333, 0.0712], ["C", 0.5, 0.6667, 0.0712], ["C", 0.5, 0.1667, 0.0712], ["C", 0.6667, 0.5, 0.0712], ["C", 0.8333, 0.8333, 0.0712], ["C", 0.6667, 1.0, 0.0712], ["C", 0.8333, 0.3333, 0.0712], ["C", 0.0, 0.6667, 0.0712], ["C", 0.0, 0.1667, 0.0712], ["Si", 0.1667, 0.5, 0.1141], ["Si", 0.3333, 0.8333, 0.1141], ["Si", 0.1667, 1.0, 0.1141], ["Si", 0.3333, 0.3333, 0.1141], ["Si", 0.5, 0.6667, 0.1141], ["Si", 0.5, 0.1667, 0.1141], ["Si", 0.6667, 0.5, 0.1141], ["Si", 0.8333, 0.8333, 0.1141], ["Si", 0.6667, 1.0, 0.1141], ["Si", 0.8333, 0.3333, 0.1141], ["Si", 0.0, 0.6667, 0.1141], ["Si", 0.0, 0.1667, 0.1141], ["C", 0.1667, 0.6667, 0.1284], ["C", 0.3333, 0.0, 0.1284], ["C", 0.1667, 0.1667, 0.1284], ["C", 0.3333, 0.5, 0.1284], ["C", 0.5, 0.8333, 0.1284], ["C", 0.5, 0.3333, 0.1284], ["C", 0.6667, 0.6667, 0.1284], ["C", 0.8333, 0.0, 0.1284], ["C", 0.6667, 0.1667, 0.1284], ["C", 0.8333, 0.5, 0.1284], ["C", 0.0, 0.8333, 0.1284], ["C", 0.0, 0.3333, 0.1284], ["Si", 0.1667, 0.6667, 0.1712], ["Si", 0.3333, 0.0, 0.1712], ["Si", 0.1667, 0.1667, 0.1712], ["Si", 0.3333, 0.5, 0.1712], ["Si", 0.5, 0.8333, 0.1712], ["Si", 0.5, 0.3333, 0.1712], ["Si", 0.6667, 0.6667, 0.1712], ["Si", 0.8333, 0.0, 0.1712], ["Si", 0.6667, 0.1667, 0.1712], ["Si", 0.8333, 0.5, 0.1712], ["Si", 0.0, 0.8333, 0.1712], ["Si", 0.0, 0.3333, 0.1712], ["C", 1.0, 0.5, 0.1853], ["C", 0.1667, 0.8333, 0.1853], ["C", 0.0, 0.0, 0.1853], ["C", 0.1667, 0.3333, 0.1853], ["C", 0.3333, 0.6667, 0.1853], ["C", 0.3333, 0.1667, 0.1853], ["C", 0.5, 0.5, 0.1853], ["C", 0.6667, 0.8333, 0.1853], ["C", 0.5, 1.0, 0.1853], ["C", 0.6667, 0.3333, 0.1853], ["C", 0.8333, 0.6667, 0.1853], ["C", 0.8333, 0.1667, 0.1853], ["Si", 1.0, 0.5, 0.2282], ["Si", 0.1667, 0.8333, 0.2282], ["Si", 0.0, 0.0, 0.2282], ["Si", 0.1667, 0.3333, 0.2282], ["Si", 0.3333, 0.6667, 0.2282], ["Si", 0.3333, 0.1667, 0.2282], ["Si", 0.5, 0.5, 0.2282], ["Si", 0.6667, 0.8333, 0.2282], ["Si", 0.5, 1.0, 0.2282], ["Si", 0.6667, 0.3333, 0.2282], ["Si", 0.8333, 0.6667, 0.2282], ["Si", 0.8333, 0.1667, 0.2282], ["C", 0.1667, 0.6667, 0.2425], ["C", 0.3333, 0.0, 0.2425], ["C", 0.1667, 0.1667, 0.2425], ["C", 0.3333, 0.5, 0.2425], ["C", 0.5, 0.8333, 0.2425], ["C", 0.5, 0.3333, 0.2425], ["C", 0.6667, 0.6667, 0.2425], ["C", 0.8333, 0.0, 0.2425], ["C", 0.6667, 0.1667, 0.2425], ["C", 0.8333, 0.5, 0.2425], ["C", 0.0, 0.8333, 0.2425], ["C", 0.0, 0.3333, 0.2425], ["H", 0.1667, 0.6667, 0.2668], ["H", 0.3333, 0.0, 0.2668], ["H", 0.1667, 0.1667, 0.2668], ["H", 0.3333, 0.5, 0.2668], ["H", 0.5, 0.8333, 0.2668], ["H", 0.5, 0.3333, 0.2668], ["H", 0.6667, 0.6667, 0.2668], ["H", 0.8333, 0.0, 0.2668], ["H", 0.6667, 0.1667, 0.2668], ["H", 0.8333, 0.5, 0.2668], ["H", 0.0, 0.8333, 0.2668], ["H", 0.0, 0.3333, 0.2668], ["Be", 0.4817, 0.6975, 0.8347], ["O", 0.2141, 0.0586, 0.7181], ["O", 0.8207, 0.1713, 0.9636], ["O", 0.1995, 0.4027, 0.8637], ["Al", 0.869, 0.0313, 0.7472], ["Al", 0.2856, 0.5558, 0.8861], ["Al", 0.3615, 0.1893, 0.8868], ["O", 0.2913, 0.6321, 0.6589], ["O", 0.8481, 0.9698, 0.8634], ["Al", 0.8292, 0.4861, 0.6778], ["O", 0.0941, 0.2283, 0.8221], ["O", 0.718, 0.8822, 0.765], ["O", 0.8945, 0.1216, 0.7116], ["O", 0.2832, 0.1815, 0.8065], ["O", 0.4086, 0.5569, 0.913], ["Be", 0.414, 0.2794, 0.7764], ["O", 0.5379, 0.4025, 0.7991], ["Al", 0.7773, 0.0821, 0.8714], ["Al", 0.0009, 0.4885, 0.7821], ["Al", 0.0533, 0.3524, 0.8381], ["O", 0.714, 0.501, 0.9075], ["O", 0.5867, 0.0139, 0.8653], ["O", 0.9488, 0.9169, 0.807], ["O", 0.4323, 0.1481, 0.7673], ["O", 0.1552, 0.5779, 0.9077], ["O", 0.0384, 0.6708, 0.7785], ["O", 0.7818, 0.6469, 0.7807], ["O", 0.0004, 0.0215, 0.9651], ["O", 0.6914, 0.3334, 0.6552], ["Al", 0.383, 0.0246, 0.9399], ["O", 0.8061, 0.0633, 0.9106], ["O", 0.147, 0.334, 0.6536], ["O", 0.6527, 0.8138, 0.6593], ["O", 0.2385, 0.0156, 0.8755], ["Be", 0.8616, 0.6158, 0.8539], ["O", 0.3347, 0.8467, 0.7598], ["O", 0.2813, 0.5706, 0.7606], ["O", 0.2777, 0.2518, 0.9146], ["O", 0.9982, 0.4797, 0.963], ["Be", 0.8411, 0.8553, 0.84], ["Al", 0.2653, 0.0096, 0.6828], ["O", 0.1233, 0.4958, 0.8101], ["O", 0.3984, 0.7112, 0.8646], ["O", 0.5266, 0.5979, 0.7643], ["O", 0.3401, 0.3365, 0.7533], ["Al", 0.3359, 0.6983, 0.7296], ["O", 0.1641, 0.2909, 0.7033], ["O", 0.0004, 0.71, 0.9094], ["O", 0.8436, 0.3535, 0.9162], ["O", 0.5499, 0.8547, 0.9178], ["Be", 0.1661, 0.6651, 0.6732], ["O", 0.4649, 0.5102, 0.66], ["Be", 0.1836, 0.8012, 0.7732], ["O", 0.9833, 0.4415, 0.7435], ["Al", 0.8692, 0.2676, 0.7278], ["O", 0.1903, 0.3179, 0.9617], ["O", 0.52, 0.0141, 0.9623], ["O", 0.8352, 0.6651, 0.9631], ["O", 0.7427, 0.7704, 0.9135], ["O", 0.6045, 0.2375, 0.8398], ["Al", 0.9633, 0.8013, 0.778], ["O", 0.8127, 0.1611, 0.7603], ["Be", 0.2895, 0.5735, 0.7959], ["Be", 0.8542, 0.9417, 0.9004], ["O", 0.3247, 0.6673, 0.962], ["Be", 0.8875, 0.3312, 0.9484], ["Al", 0.3279, 0.0118, 0.7417], ["Al", 0.132, 0.1134, 0.9382], ["O", 0.4204, 0.3216, 0.8575], ["Al", 0.0907, 0.0933, 0.7988], ["O", 0.4984, 0.8204, 0.7076], ["O", 0.7302, 0.5038, 0.835], ["O", 0.1877, 0.8364, 0.6606], ["Al", 0.5589, 0.6975, 0.6895], ["Be", 0.3338, 0.0666, 0.7975], ["O", 0.656, 0.7671, 0.8282], ["Be", 0.7612, 0.1882, 0.79], ["Be", 0.7165, 0.2086, 0.6704], ["O", 0.6638, 0.0505, 0.8085], ["O", 0.8751, 0.2564, 0.8532], ["O", 0.4927, 0.1813, 0.9131], ["Be", 0.4898, 0.5175, 0.7936], ["O", 0.1978, 0.8364, 0.9624], ["O", 0.9075, 0.8325, 0.7408], ["O", 0.4419, 0.7647, 0.8046], ["Al", 0.7921, 0.3631, 0.8399], ["Al", 0.0646, 0.8804, 0.8849], ["O", 0.9004, 0.6024, 0.7107], ["O", 0.171, 0.9373, 0.7751], ["Al", 0.5705, 0.7098, 0.9315], ["Al", 0.6851, 0.0008, 0.9419], ["Al", 0.289, 0.4489, 0.6793], ["O", 0.0203, 0.9837, 0.9096], ["O", 0.3929, 0.9831, 0.8158], ["Al", 0.2849, 0.3278, 0.8348], ["O", 0.8368, 0.3555, 0.8003], ["Al", 0.641, 0.8771, 0.8005], ["Al", 0.1926, 0.2019, 0.733], ["O", 0.0041, 0.528, 0.6585], ["O", 0.0065, 0.0294, 0.6594], ["Be", 0.703, 0.521, 0.8014], ["O", 0.3774, 0.5097, 0.8166], ["Be", 0.5501, 0.0707, 0.8332], ["O", 0.0517, 0.1207, 0.7609], ["O", 0.6696, 0.3272, 0.9628], ["Al", 0.6664, 0.337, 0.9236], ["O", 0.6636, 0.8439, 0.9641], ["O", 0.3246, 0.153, 0.6582], ["O", 0.933, 0.5189, 0.8612], ["Al", 0.0039, 0.177, 0.6772], ["Al", 0.9686, 0.5287, 0.9001], ["Be", 0.8512, 0.7172, 0.713], ["O", 0.9243, 0.7771, 0.8575], ["Al", 0.3457, 0.4095, 0.9379], ["Al", 0.7031, 0.7131, 0.7525], ["O", 0.781, 0.3063, 0.7001], ["Al", 0.2224, 0.716, 0.9376], ["O", 0.3025, 0.1197, 0.9613], ["O", 0.8478, 0.1838, 0.6568], ["Be", 0.0217, 0.5792, 0.7236], ["Be", 0.5538, 0.351, 0.8357], ["Be", 0.3795, 0.502, 0.7463], ["O", 0.6885, 0.6827, 0.7123], ["Be", 0.4908, 0.9424, 0.6906], ["Al", 0.4581, 0.872, 0.8871], ["O", 0.3864, 0.5599, 0.7109], ["O", 0.5523, 0.0329, 0.6601], ["O", 0.502, 0.5182, 0.9611], ["O", 0.8103, 0.6264, 0.6585], ["O", 0.3921, 0.9902, 0.706], ["O", 0.1751, 0.6639, 0.7095], ["Al", 0.8235, 0.6699, 0.9244], ["O", 0.3274, 0.875, 0.9133], ["Be", 0.4042, 0.8785, 0.7944]]}, "definitions": "The barrier for holes is the channel's valence edge less the insulator's, and that for electrons is the insulator's conduction edge less the channel's. By our own rule, the glass's valence edge passes over one filled level for every 20 anions, which in oxides usually puts it 0.2 to 0.7 eV under the highest, and with nitrogen can put it further. Its conduction edge passes over up to as many empty levels that are spread over fewer than ten atoms.", "run_times": ["r²SCAN and HSE06 on the channel's crystal (8 atoms): 8 s on 16 vCPUs (Intel Xeon).", "melt, quench and vibrations of the glass with PET-MAD, 6 runs (131 atoms): 3,506 to 3,653 s each on 4 vCPUs (AMD EPYC).", "r²SCAN relaxation of the glass in the DFT code, 6 runs (131 atoms): 141 to 347 s each on 16 vCPUs (AMD EPYC, Intel Xeon).", "levels of the glass in the DFT code, once with HSE06 and twice with dielectric-dependent PBE0, 6 runs (131 atoms): 194 to 247 s each on 16 vCPUs (AMD EPYC, Intel Xeon).", "melt and quench of the insulator on the channel with PET-MAD, 10 runs (302 atoms): 880 to 2,530 s each on 16 vCPUs (AMD EPYC, Intel Xeon).", "r²SCAN relaxation of the stack in the DFT code, 10 runs (398 atoms): 113 to 286 s each on 16 vCPUs (AMD EPYC, Intel Xeon)."]}